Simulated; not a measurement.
{"formula": "Eu4AmO(BO3)3", "space_group": "Cm", "property": "relaxed structure and formation energy", "method": {"name": "r²SCAN", "program": "dft", "known_error": "On compounds of Pa to Cm in our tests, with or without rVV10, it missed over 50 measured formation enthalpies by 0.07 to 0.08 eV per atom and 147 volumes by 2.2% on average."}, "notes": ["DFT took every step of the relaxation. No distortion of lower symmetry was looked for, except any that an order of spins or orbitals brings, so the crystal may be unstable against one.", "The values with spin–orbit coupling rest on a further run, with no atom moved and the spins started along c. All the others leave it out. With Pa to Cm we haven't tested the coupling's effect on the formation energy against measurement, and it can differ much between functionals and between programs.", "The hull is built from a list of measured and predicted phases of these elements, in the same method. Most of those were relaxed by a learned potential and then loosely by DFT, which in a few left the potential's cell as it was.", "In our tests the cohesive energies of Th to Cm missed by up to 1 eV per atom.", "The density takes Am's mass number as 243.", "The states at the Fermi level are averaged over about 0.1 eV.", "A label such as Eu1 counts that element's sites, in the structure's order.", "Our list of phases has no other structure of this formula, so none was compared.", "Nearly all the compounds of Am from which the hull is built are copies of like elements' compounds, so a missing competing phase is likelier than usual.", "r²SCAN can make the volume of a compound of divalent Eu 5% too small.", "A partly filled 5f shell has several states in r²SCAN, and a calculation can end in one that is up to 0.1 eV per atom above the lowest, with another gap and another ranking of the magnetic orders. In our tests against measurement, r²SCAN bound trivalent americium too weakly, by about 0.8 eV for each Am atom, and tetravalent by 0.4. So it can make americium divalent where it really isn't.", "The moments on americium are the spins alone, without the orbital moment. In trivalent americium, the usual kind, the orbital moment cancels the spin, so americium may really have no moment.", "Americium has no stable isotope, so this crystal is radioactive.", "r²SCAN can give a metal moments that are too large, or that the real one lacks, and can choose the wrong order."], "caution": "Some of these results are doubtful; see the notes after them.", "values": {"formation_energy_eV_per_atom": -3.062, "energy_above_hull_meV_per_atom": 2, "cohesive_energy_eV_per_atom": 6.28, "band_gap_eV": 0.0, "states_at_fermi_level_per_eV_per_atom": 0.81, "unenhanced_sommerfeld_coefficient_mJ_per_K2_per_mol_of_atoms": 1.9, "density_g_per_cm3": 6.77, "volume_Å3_per_atom": 14.22, "magnetic_order": "ferromagnetic", "kind_of_order_is_decided_in_this_method": false, "net_moment_μB_per_formula_unit": 34.0, "formation_energy_with_spin_orbit_eV_per_atom": -3.064, "band_gap_with_spin_orbit_eV": 0.0, "states_at_fermi_level_with_spin_orbit_per_eV_per_atom": 0.94, "dimensions_of_bonding": 3, "is_polar": true, "nearest_neighbours_Å": {"B–O": 1.38, "Am–O": 2.35, "Eu–O": 2.36}, "neighbours": {"Eu1": "6 O at 2.36 to 2.50 Å [EuO₆ octahedron, angles 79 to 100°]", "Eu2": "8 O at 2.43 to 2.98 Å", "Am": "6 O at 2.35 to 2.63 Å [AmO₆ octahedron, uneven bonds, angles 78 to 105°]", "B1 and B2": "3 O at 1.38 to 1.39 Å", "O1": "2 Am at 2.35 and 2.39 Å and 2 Eu at 2.36 Å", "O2": "1 B at 1.38 Å, 2 Am at 2.50 and 2.63 Å and 2 Eu at 2.95 Å", "O3 and O4": "1 B at 1.38 to 1.39 Å and 3 Eu at 2.45 to 2.56 Å", "O5": "1 B at 1.38 Å and 4 Eu at 2.48 to 2.98 Å", "O6": "1 B at 1.39 Å, 2 Eu at 2.43 and 2.44 Å and 1 Am at 2.52 Å"}, "shortest_distances_of_other_pairs_Å": {"Eu–B": 2.9, "Eu–Eu": 3.72, "Am–Am": 3.76, "Eu–Am": 3.9}, "lowest_mixture_of_other_formulas": [{"formula": "Eu5O(BO3)3", "space_group": "Cm", "share_of_atoms": 0.8, "formation_energy_eV_per_atom": -3.099, "structure_is_by_analogy": true}, {"formula": "AmBO3", "space_group": "Cmcm", "share_of_atoms": 0.103, "formation_energy_eV_per_atom": -3.038, "structure_is_by_analogy": true}, {"formula": "Am2O3", "space_group": "Ia-3", "share_of_atoms": 0.082, "formation_energy_eV_per_atom": -3.215}, {"formula": "AmB6", "space_group": "Pm-3m", "share_of_atoms": 0.015, "formation_energy_eV_per_atom": -0.5, "structure_is_by_analogy": true}], "energy_above_that_mixture_meV_per_atom": 2}, "structure": {"cell": {"a": 8.395, "b": 16.546, "c": 3.759, "beta": 101.45}, "sites": [["Eu", "4b", 0, 0.1123, 0], ["Eu", "4b", 0.1072, 0.3231, 0.3204], ["Am", "2a", 0.353, 0, 0.6697], ["B", "2a", 0.7325, 0, 0.3741], ["B", "4b", 0.2972, 0.1977, 0.7492], ["O", "2a", 0.1775, 0, 0.085], ["O", "2a", 0.5654, 0, 0.2883], ["O", "4b", 0.1444, 0.1779, 0.5556], ["O", "4b", 0.3177, 0.4277, 0.4178], ["O", "4b", 0.3168, 0.2685, 0.9455], ["O", "4b", 0.4287, 0.1473, 0.7432]], "relaxed_in": "r²SCAN", "before_relaxation": {"source": "a guess, made by putting other elements into another crystal's structure, with its cell estimated from like compounds, by learned potentials and a fit to DFT's volumes", "space_group": "Cm", "cell": {"a": 8.411, "b": 16.619, "c": 3.685, "beta": 101.21}, "sites": [["Eu", "4b", 0, 0.1102, 0], ["Eu", "4b", 0.1131, 0.3177, 0.3238], ["Am", "2a", 0.3651, 0, 0.6759], ["B", "2a", 0.7294, 0, 0.3722], ["B", "4b", 0.3048, 0.193, 0.7484], ["O", "2a", 0.2026, 0, 0.1031], ["O", "2a", 0.5612, 0, 0.2825], ["O", "4b", 0.1516, 0.173, 0.5604], ["O", "4b", 0.3123, 0.4276, 0.417], ["O", "4b", 0.3301, 0.265, 0.9357], ["O", "4b", 0.4339, 0.1404, 0.7443]]}}, "notes_on_the_results": {"notes": ["Through its 6 O, Eu1 shares edges with 5 Eu, and corners with 2 Eu (Eu–O–Eu 104 to 127°), 2 Am and 5 B. Through its 8 O, Eu2 shares edges with 5 Eu, 2 Am and 3 B, and corners with 6 Eu and 2 B. Through its 6 O, Am shares edges with 4 Eu and 2 Am, and corners with 4 Eu and 4 B. Through its 3 O, B1 shares edges with 2 Eu, and corners with 4 Eu and 2 Am. Through its 3 O, B2 shares edges with 2 Eu, and corners with 5 Eu and 1 Am.", "The formation energy is relative to distorted bcc Eu (antiferromagnetic in r²SCAN), distorted double hcp Am (antiferromagnetic in r²SCAN, unlike the real metal), α-rhombohedral B and O₂ molecules.", "The relaxed crystal is itself among the listed phases, one built by analogy with a form of Ca₄SmB₃O₁₀.", "The magnetic order is undecided, since the lowest states are too close to rank with confidence.", "Its Fermi level lies less than 0.1 eV below a gap of about 0.4 eV, with 1 hole between them for every 18 atoms. r²SCAN puts europium's filled 4f states too high, which often closes a gap, and then makes its magnetic order unreliable. In that functional the crystal's electrons nearly fill whole bands, so the real one may well be a semiconductor. r²SCAN puts the filled 5f levels of americium too high and the empty ones too low, which can close a gap, and then makes its magnetic order unreliable. Such salts are usually insulators, so the real crystal may well have a gap."]}, "run_times": {"relaxation_and_ground_state": ["r²SCAN single point (18 atoms, 40 k-points, spin-polarised): 2.7 min on 4 vCPUs (AMD EPYC).", "r²SCAN single point, 27 runs (spin-polarised): from 48 s (18 atoms, 80 k-points, light settings) to 7.8 min (18 atoms, 81 k-points, light settings) on 16 vCPUs, summing to 56 min.", "r²SCAN single point, 4 runs (spin-polarised): from 12 min (18 atoms, 384 k-points) to 3.1 h (72 atoms, 96 k-points) on 32 vCPUs, summing to 4.9 h.", "r²SCAN relaxation (18 atoms, 160 k-points, spin-polarised, 8 steps): 10 min on 16 vCPUs (AMD EPYC).", "r²SCAN relaxation (18 atoms, 384 k-points, spin-polarised, 9 steps): 86 min on 32 vCPUs (AMD EPYC).", "r²SCAN single point, with its SCF unconverged, 4 runs (spin-polarised): from 20 min (36 atoms, 192 k-points) to 73 min (72 atoms, 96 k-points) on 16 vCPUs, summing to 2.4 h.", "r²SCAN relaxation, with its SCF unconverged, 3 runs (spin-polarised): from 26 min (18 atoms, 384 k-points, 5 steps) to 3.0 h (72 atoms, 96 k-points) on 16 vCPUs, summing to 4.9 h.", "r²SCAN relaxation, out of memory (72 atoms, 96 k-points, spin-polarised): 15 s on 32 vCPUs (Intel Xeon).", "r²SCAN single point with band energies, with its SCF unconverged, 2 runs (18 atoms, 384 k-points, spin-polarised): 23 min (bands at 293 k-points) and 25 min (bands at 16 k-points) on 16 vCPUs (Intel Xeon).", "r²SCAN single point with band energies, 2 runs (18 atoms, 384 k-points, spin-polarised): 15 min (bands at 16 k-points) and 18 min (bands at 293 k-points) on 32 vCPUs (Intel Xeon).", "r²SCAN single point with density of states (18 atoms, 81 k-points, 648-point k-mesh for the density of states, spin-polarised): 4.8 min on 16 vCPUs (Intel Xeon).", "r²SCAN+SOC single point with density of states (18 atoms, 81 k-points, 648-point k-mesh for the density of states): 24 min on 16 vCPUs (Intel Xeon).", "Together these used 373 vCPU-hours."]}}